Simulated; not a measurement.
{"formula": "YIn4Cl7", "space_group": "C2/m", "property": "relaxed structure and formation energy", "method": {"name": "r²SCAN+rVV10", "program": "dft", "known_error": "On layered crystals in our tests, it missed measured formation enthalpies by 0.08 eV per atom and volumes by 1.9% on average. Its competing phases and elements may have used any of our builds. Put on one zero, their energies agreed within 0.13 meV per atom in nine of ten, but about one magnetic run in fifty ended in another state."}, "notes": ["A learned potential took the relaxation's first steps, and DFT finished it. No distortion of lower symmetry was looked for, except any that an order of spins or orbitals brings, so the crystal may be unstable against one.", "The hull is built from a list of measured and predicted phases of these elements, in the same method. Most of those were relaxed by a learned potential and then loosely by DFT, which in a few left the potential's cell as it was.", "In our tests the cohesive energies of 22 transition metals missed by 0.4 eV per atom on average, and a compound carries its elements' errors in proportion.", "A label such as In1 counts that element's sites, in the structure's order.", "Our list of phases has no other structure of this formula, so none was compared.", "The gap of a halide in r²SCAN+rVV10 is typically 25 to 35% too narrow, by our tests."], "structure": {"cell": {"a": 19.563, "b": 5.248, "c": 7.168, "beta": 106.15}, "sites": [["Y", "2a", 0, 0, 0], ["In", "4i", 0.2972, 0, 0.7782], ["In", "4i", 0.4171, 0, 0.3692], ["Cl", "2b", 0, 0.5, 0], ["Cl", "4i", 0.0807, 0, 0.3574], ["Cl", "4i", 0.1178, 0, 0.8879], ["Cl", "4i", 0.2756, 0, 0.3586]], "relaxed_in": "r²SCAN+rVV10", "before_relaxation": {"source": "a calculated one from the Alexandria database", "space_group": "C2/m", "cell": {"a": 21.122, "b": 5.251, "c": 7.563, "beta": 107.76}, "sites": [["Y", "2a", 0, 0, 0], ["In", "4i", 0.3041, 0, 0.7535], ["In", "4i", 0.4155, 0, 0.3724], ["Cl", "2b", 0, 0.5, 0], ["Cl", "4i", 0.0808, 0, 0.3439], ["Cl", "4i", 0.1065, 0, 0.8832], ["Cl", "4i", 0.2786, 0, 0.3473]]}}, "values": {"formation_energy_eV_per_atom": -1.538, "energy_above_hull_meV_per_atom": 50, "cohesive_energy_eV_per_atom": 3.55, "band_gap_eV": 2.33, "gap_is_direct": false, "least_direct_gap_eV": 2.68, "density_g_per_cm3": 3.74, "volume_Å3_per_atom": 29.45, "magnetic_order": "none", "dimensions_of_bonding": 2, "is_polar": false, "nearest_neighbours_Å": {"Y–Cl": 2.61, "In–Cl": 2.75}, "neighbours": {"Y": "6 Cl (2 at 2.61, 2 at 2.62 and 2 at 2.64 Å) [YCl₆ octahedron]", "In1": "3 Cl (1 at 2.92 and 2 at 3.02 Å) [InCl₃, with angles of 75 and 121°]", "In2": "5 Cl (1 at 2.75, 2 at 3.17 and 2 at 3.27 Å) and 1 In at 3.26 Å [1 more Cl at 3.47 Å]", "Cl1": "2 Y at 2.62 Å (180° apart)", "Cl2 and Cl3": "1 Y at 2.61 to 2.64 Å and 2 In at 3.17 to 3.27 Å", "Cl4": "4 In (1 at 2.75, 1 at 2.92 and 2 at 3.02 Å)"}, "lowest_mixture_of_other_formulas": [{"formula": "YIn2Cl5", "space_group": "Pnma", "share_of_atoms": 0.667, "formation_energy_eV_per_atom": -1.876, "structure_is_by_analogy": true}, {"formula": "In7Cl9", "space_group": "Pa-3", "share_of_atoms": 0.296, "formation_energy_eV_per_atom": -1.137, "structure_is_from": "the Materials Project"}, {"formula": "In", "share_of_atoms": 0.037}], "energy_above_that_mixture_meV_per_atom": 50}, "notes_on_the_results": {"notes": ["Through its 6 Cl, Y shares corners with 2 Y (Y–Cl–Y 180°) and 8 In. Through its 3 Cl, In1 shares edges with 2 In, and corners with 5 In (In–Cl–In 97 to 121°). Through its 5 Cl, In2 shares edges with 2 In, and corners with 4 Y and 3 In (In–Cl–In 97 to 113°).", "The strongest bonds, judged by their lengths, form layers and chains, and the shortest contact between those is In–Cl at 3.17 Å.", "The formation energy is relative to hcp Y (ferromagnetic in r²SCAN+rVV10, unlike the real metal; the moments lower that metal by about 40 meV per Y atom), fcc In and Cl₂ molecules.", "No moments survive from a start with parallel spins.", "The band gap is indirect, from a point near k = (0, 0.46, 0) to the zone-boundary point k = (0, 0, 0.5). The least direct gap lies at the zone-boundary point k = (0, 0, 0.5). Here k is in the reciprocal axes of the conventional cell."]}, "run_times": {"relaxation_and_ground_state": ["The learned potential PET-MAD, first guess at the structure, which DFT may not use (12 atoms): 13 s on 4 vCPUs (Intel Xeon).", "r²SCAN+rVV10 single point (12 atoms, 36 k-points, spin-polarised): 23 s on 4 vCPUs (Intel Xeon).", "r²SCAN+rVV10 relaxation, 2 runs (12 atoms): 15 s (36 k-points, 8 steps) and 15 s (120 k-points, 2 steps) on 16 vCPUs (Intel Xeon).", "r²SCAN+rVV10 single point with band energies, 2 runs (12 atoms, 36 k-points): 9 s (bands at 69 k-points) and 14 s (bands at 78 k-points) on 16 vCPUs (Intel Xeon).", "r²SCAN+rVV10 single point with band energies (12 atoms, 36 k-points, bands at 20 k-points): 16 s on 4 vCPUs (Intel Xeon).", "Together these used 18 vCPU-minutes."]}}